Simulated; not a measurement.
{"material": "R-3m Bi(0001) on Pm-3m LaZn(111)", "family": "joints between two conductors", "design": {"substrate": "LaZn", "film": "Bi", "fit": 1}, "method": "One abrupt interface between two stoichiometric slabs in vacuum, at 0 K, with the film strained to the substrate. Indices are on the axes of each space group's standard setting. Each crystal was relaxed beforehand in r²SCAN+rVV10 in VASP. The learned potential PET-MAD ranked its faces and endings, and with D3 chose the arrangement, and but for magnetic metals and some other magnets set the film's thinning and inner displacements and each slab's far face, which DFT holds as they are. r²SCAN+rVV10 in our DFT code (PAW, 480 eV, dipole correction) relaxed up to 6 Å on each side of the interface, and the same atoms of each slab alone, for up to three pairs of endings. The values are those of the pair with the highest work of separation less the cost of its two cuts, which is the potential's less what the bare slabs gain in DFT.", "check_against_measurements": {"summary": "The works were compared with published values for 30 pairs. The 6 pairs of solid elements, whose values rest on estimated surface energies, were 0.27 J/m² off (root mean square), but the 24 of a metal on a carbide, nitride or boride, mostly measured as liquid drops and then raised by 28% (the median by which the solid metals' calculated surface energies exceed their liquids' measured surface tensions), were 1.3 J/m² too high on average, and their differences hardly beat predicting none (1.15 against 1.26 J/m²). The work functions of 41 faces, nearly all of elements, were 0.31 eV off, and 0.11 eV too low on average. Works between other compounds, and the distance, are unchecked. About a fifth of the library was added after this comparison: most of its magnets, ordered alloys and semimetals, every crystal of over 24 atoms, and those with Pr, Nd or a noble gas.", "properties": {"work of separation": {"bar": "missed, with an error in a change of 1.18 J/m², against a bar of 0.45 and 1.44 for predicting no change", "least_change_taken_as_resolved": "1.45 J/m²"}, "contact potential": {"bar": "missed, with an error in a change of 0.41 eV, against a bar of 0.30 and 0.82 for predicting no change", "least_change_taken_as_resolved": "0.45 eV"}}}, "warnings": ["Nothing tests how far the two crystals would react in time, or whether this interface could be grown. Other faces, endings or oxygen contents can give very different values."], "caution": "Some of these results are doubtful; see the notes after them.", "substrate": {"formula": "LaZn", "space_group": "Pm-3m", "lattice_lengths_A": [3.736, 3.736, 3.736], "face": "(111)", "cells_in_the_ending": 1, "outer_planes_before_relaxing": "La, Zn at 1.1 Å, La at 2.2 Å", "on_the_relaxed_bare_face": "each element's outermost atom lies at a depth of 0.0 Å for La and 0.9 Å for Zn", "bare_work_function_eV": 2.51}, "film": {"formula": "Bi", "space_group": "R-3m", "lattice_lengths_A": [4.524, 4.524, 12.052], "face": "(0001)", "cells_in_the_ending": 1, "outer_planes_before_relaxing": "Bi, Bi at 1.6 Å", "note": "The lattice lengths are the unstrained crystal's, and the bare levels the strained film's.", "bare_work_function_eV": 4.2}, "fit": "4 cells of Bi(0001) on 3 of LaZn(111), with [11-20] along [1-21], in 72.5 Å² and 60 atoms; the film is strained by +1.2% and +1.2% in the plane and −1.4% along its normal", "values": {"work_of_separation_J_per_m2": 1.82, "shortest_distance_across_A": 2.68, "contact_potential_eV": 1.69}, "standard_errors": {}, "definitions": {"work_of_separation_J_per_m2": "The energy to part the interface into two relaxed slabs, with the film still strained.", "shortest_distance_across_A": "The shortest distance between an atom of the substrate and one of the film.", "contact_potential_eV": "The film's work function less the substrate's, on the bare faces that join."}, "search": ["the learned potential PET-MAD, with D3's dispersion, relaxed 32 placings of 2 pairs of endings, and has a work of separation of 1.92 J/m² for this one", "LaZn ends, before relaxing and in one cell of its face, in La, Zn at 1.1 Å, La at 2.2 Å", "Bi ends, before relaxing and in one cell of its face, in Bi, Bi at 1.6 Å"], "other_endings": ["in the same DFT with LaZn ending in Zn, La at 1.1 Å, Zn at 2.2 Å, which ranks 0.20 J/m² behind: contact potential +0.98 eV and work of separation 1.60 J/m², with a bare work function of 3.22 eV for LaZn and Bi–Zn nearest across (its joined cell's furthest atom, of Bi, moved 2.88 Å; less sure, for a rearranged joined cell and a slab that may have changed form)"], "bonding": "shortest distance across 2.68 Å (Bi–Zn, the film's atom first); contacts within 1.17 times their covalent radii and 0.7 Å of both atoms' shortest: Bi–Zn 4.1 per nm² at 2.68–2.74 Å, Bi–La 20.7 per nm² at 3.14–3.46 Å", "structure": {"cell_A": [[0.0, 9.152, 0.0], [-7.926, -4.576, 0.0], [0.0, 0.0, 38.4]], "symbols": "Zn La Zn La Zn La Zn La Zn La Zn La Zn La Zn La Zn La Zn La Zn La Zn La Zn La Zn La Zn La Zn La Zn La Zn La Bi Bi Bi Bi Bi Bi Bi Bi Bi Bi Bi Bi Bi Bi Bi Bi Bi Bi Bi Bi Bi Bi Bi Bi", "substrate_atoms": 36, "positions_from_the_learned_potential_A": [[-5.29, 3.04, 7.41], [-2.65, 1.52, 7.97], [-5.29, -0.01, 9.01], [-5.29, 3.05, 10.32], [-2.64, 1.53, 11.23], [-5.28, -0.0, 12.35], [-5.28, 3.05, 13.43], [-2.83, 1.55, 14.33], [-5.27, 0.12, 16.2], [-5.8, 3.38, 16.69], [-3.24, 2.01, 17.19], [-5.13, 0.75, 19.74], [-0.01, 3.04, 7.41], [-5.29, 6.09, 7.97], [-0.01, 9.14, 9.01], [-0.01, 3.05, 10.32], [-5.28, -3.05, 11.23], [-7.93, 4.58, 12.35], [-7.93, -1.53, 13.43], [-5.11, -2.93, 14.51], [-0.25, -0.08, 15.23], [-7.88, -2.0, 16.64], [-4.95, 6.28, 17.56], [-6.7, -3.64, 20.31], [-2.65, 7.62, 7.41], [-0.01, 6.09, 7.97], [-2.65, 4.57, 9.01], [-2.65, -1.53, 10.32], [-0.0, 6.1, 11.23], [-2.64, 4.58, 12.35], [-2.64, 7.63, 13.43], [-0.07, 5.94, 14.35], [-2.63, 4.54, 16.13], [-2.26, 7.83, 17.16], [-7.75, 0.92, 17.3], [-2.04, 4.4, 19.51], [-2.69, -1.23, 30.99], [-0.05, 7.93, 29.41], [-1.38, 5.63, 26.89], [-2.69, -1.24, 25.34], [-7.82, -0.77, 22.21], [-7.81, 2.52, 19.46], [-2.69, 3.35, 30.99], [-0.05, 3.35, 29.41], [-1.38, 1.05, 26.89], [-2.72, 3.36, 25.32], [-1.19, 1.0, 22.41], [-1.77, 1.16, 19.24], [-6.65, -3.51, 30.99], [-4.01, 5.64, 29.41], [-5.34, 3.34, 26.89], [-6.67, -3.54, 25.29], [-4.18, 0.87, 23.0], [-4.65, 3.51, 21.7], [-6.65, 1.06, 30.99], [-4.01, 1.07, 29.41], [-5.34, -1.24, 26.89], [-6.66, 1.04, 25.3], [-2.52, 5.42, 22.66], [-3.85, -2.13, 20.02]], "relaxed_positions_A": [[-5.29, 3.04, 7.41], [-2.65, 1.52, 7.97], [-5.29, -0.01, 9.01], [-5.29, 3.05, 10.32], [-2.64, 1.53, 11.23], [-5.28, 0.0, 12.35], [-5.28, 3.05, 13.43], [-2.8, 1.44, 14.4], [-5.14, 0.34, 16.32], [-5.55, 3.98, 17.47], [-3.21, 2.1, 17.27], [-4.63, 0.5, 19.69], [-0.01, 3.04, 7.41], [-5.29, 6.09, 7.97], [-0.01, 9.14, 9.01], [-0.01, 3.05, 10.32], [-5.28, -3.05, 11.23], [-7.93, 4.58, 12.35], [-7.93, -1.53, 13.43], [-5.22, -2.97, 14.44], [0.03, 0.0, 15.38], [-7.98, -1.62, 16.51], [-5.2, 7.17, 17.47], [-6.69, -3.49, 20.89], [-2.65, 7.62, 7.41], [-0.01, 6.09, 7.97], [-2.65, 4.57, 9.01], [-2.65, -1.53, 10.32], [-0.0, 6.1, 11.23], [-2.64, 4.58, 12.35], [-2.64, 7.63, 13.43], [0.05, 6.1, 14.49], [-2.74, 4.35, 15.69], [-2.12, 7.38, 16.92], [-7.23, 1.16, 17.52], [-1.47, 4.14, 19.69], [-2.79, -1.2, 31.01], [-0.15, 7.95, 29.43], [-1.48, 5.65, 26.91], [-2.77, -1.21, 25.3], [-7.9, -1.11, 22.71], [-7.57, 2.42, 19.86], [-2.79, 3.37, 31.01], [-0.15, 3.38, 29.43], [-1.48, 1.07, 26.91], [-2.81, 3.35, 25.28], [-1.56, 0.62, 22.24], [-1.3, 0.8, 18.72], [-6.76, -3.49, 31.01], [-4.11, 5.66, 29.43], [-5.44, 3.36, 26.91], [-6.77, -3.53, 25.3], [-4.4, 0.91, 23.04], [-4.41, 3.47, 21.39], [-6.76, 1.08, 31.01], [-4.11, 1.09, 29.43], [-5.44, -1.21, 26.91], [-6.79, 1.08, 25.35], [-2.34, 5.38, 22.62], [-3.76, -2.61, 19.71]], "largest_force_eV_per_A": 0.076}, "notes_on_the_results": {"warnings": ["Bi has few states at its Fermi level, which its faces, strain or doping can therefore move, and it's calculated without spin–orbit coupling.", "The joined cell has rearranged, moving an atom of La in LaZn by 2.6 Å and an atom of Bi in Bi by 2.8 Å, and another search could end elsewhere.", "The crystals have begun to react or mix, and the values include that. These atoms have lost at least half of their shortest bonds to their own crystal, and are bonded to the other: 1 La of LaZn (from Zn to Bi).", "In the joined cell, through much of the slab of LaZn, some distances between neighbours have changed by about 0.8 Å beyond any strain, so it may no longer have the structure that is named.", "In the joined cell, through much of the slab of Bi, some distances between neighbours have changed by about 1.2 Å beyond any strain, so it may no longer have the structure that is named."]}, "run_times": ["structure search with the learned potential PET-MAD and D3 (60 atoms): 116 s on 16 vCPUs (AMD EPYC).", "r²SCAN+rVV10 relaxation of a slab in our DFT code, 6 runs (24 to 60 atoms): 32 to 381 s each on 16 vCPUs (Intel Xeon).", "r²SCAN+rVV10 single point of a slab in our DFT code, 2 runs (60 atoms): 239 to 315 s each on 60 vCPUs (Intel Xeon).", "r²SCAN+rVV10 single point of a slab in our DFT code, 3 runs (24 to 36 atoms): 83 to 305 s each on 16 vCPUs (Intel Xeon)."]}